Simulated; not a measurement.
{"formula": "RbZn2(BO3)Br2", "space_group": "R32", "property": "refractive index and optical absorption", "method": {"name": "r²SCAN by independent particles, moved to HSE06's gap, without excitons, local fields, phonons or spin–orbit coupling", "program": "dft", "known_error": "In our tests on 54 crystals with direct gaps over 1.2 eV, it missed the refractive index measured below the gap by 3% on average, while Abbe numbers were about a quarter too high, and absorption near the edge was often only half the measured."}, "notes": ["The remaining notes are on the crystal's structure and ground state.", "The gap in r²SCAN is typically 20 to 30% too narrow, by our tests."], "structure": {"cell": {"a": 4.986, "c": 29.466}, "sites": [["Rb", "3a", 0, 0, 0], ["Zn", "6c", 0, 0, 0.1902], ["B", "3b", 0, 0, 0.5], ["O", "9e", 0.2759, 0, 0.5], ["Br", "6c", 0, 0, 0.2717]], "relaxed_in": "r²SCAN", "starting_structure": "a calculated one from the Open Quantum Materials Database"}, "values": {"refractive_index_at_long_wavelengths": 1.6, "electronic_permittivity": 2.57, "refractive_index_at_589_nm": 1.62, "refractive_index_at_589_nm_by_polarisation": {"across c": 1.61, "along c": 1.66}, "birefringence_at_long_wavelengths": 0.045, "birefringence_at_589_nm": 0.05, "abbe_number": 43, "onset_of_direct_absorption_at_1_per_μm_eV": 5.39, "onset_above_band_gap_eV": 0.02, "onset_of_direct_absorption_at_10_per_μm_eV": 6.13, "direct_absorption_at_589_nm_per_μm": 0, "efficiency_of_an_ideal_solar_cell_0.5_μm_thick_by_direct_absorption_percent": 0.0}, "ground_state": {"method": "r²SCAN", "program": "dft", "energy_above_hull_meV_per_atom": 0, "magnetic_order": "none"}, "notes_on_the_results": {"notes": ["Every transition is moved up by 0.88 eV, which makes the least direct gap 5.37 eV, as in HSE06. That is also its band gap.", "The transition across r²SCAN's least direct gap, at Γ, is allowed: its Kane energy 2|p|²/m is 3.16 eV, as a mean over polarisations (4.7 across c and 0.00 along c). That is summed over the 2 transitions within about 0.03 eV of the lowest.", "Some polarisation reaches 1 per μm at 5.38 eV, and at 5.79 eV all of them do, a spread of 0.41 eV. By axis, it is first reached at 5.38 eV across c and 5.79 eV along c.", "Up to 12 eV, the mean ε₂, smoothed, has 5 peaks, of which the lowest in energy and the most prominent are 2.4 at 8.0 eV, 2.6 at 8.5 eV, 3.1 at 9.7 eV and 3.1 at 10.7 eV.", "The onsets share the error of HSE06's gap. In our tests on crystals other than halides to which it gave 4 to 6 eV, HSE06 missed 14 measured band gaps by 0.4 eV on average, nearly always too narrow, and 28 edges of absorption by as much, either way."]}, "run_times": {"this_property": ["HSE06 single point with band energies (9 atoms, 32 k-points, bands at 1 k-point): 16 s on 16 vCPUs (AMD EPYC).", "r²SCAN single point with independent-particle optics, 2 runs (9 atoms, 100 k-points): 11 s (1 k-point for the optics, 21 empty bands) and 6.3 min (40 empty bands) on 4 vCPUs (AMD EPYC).", "Together these used 30 vCPU-minutes."]}}